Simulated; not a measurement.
{"formula": "Rb2Nb3Br9", "space_group": "C2/m", "property": "relaxed structure and formation energy", "method": {"name": "r²SCAN+rVV10", "program": "dft"}, "notes": ["A learned potential took the relaxation's first steps, and DFT finished it. No distortion of lower symmetry was looked for, except any that an order of spins or orbitals brings, so the crystal may be unstable against one.", "The hull is built from a list of measured and predicted phases of these elements, in the same method. Most of those were relaxed by a learned potential and then loosely by DFT, which in a few left the potential's cell as it was.", "In our tests the cohesive energies of 22 transition metals missed by 0.4 eV per atom on average, and a compound carries its elements' errors in proportion.", "A label such as Nb1 counts that element's sites, in the structure's order.", "The formation energy is relative to bcc Rb, bcc Nb and solid Br₂.", "Our list of phases has no other structure of this formula, so none was compared.", "The gap of a halide in r²SCAN+rVV10 is typically 25 to 35% too narrow, by our tests."], "values": {"formation_energy_eV_per_atom": -1.353, "energy_above_hull_meV_per_atom": 0, "cohesive_energy_eV_per_atom": 3.88, "band_gap_eV": 1.12, "gap_is_direct": false, "least_direct_gap_eV": 1.17, "density_g_per_cm3": 4.62, "volume_Å3_per_atom": 29.98, "magnetic_order": "none", "dimensions_of_bonding": 3, "is_polar": false, "nearest_neighbours_Å": {"Nb–Br": 2.6, "Rb–Br": 3.3}, "neighbours": {"Rb": "10 Br at 3.30 to 4.01 Å [1 more Br at 4.36 Å]", "Nb1 and Nb2": "5 Br at 2.60 to 2.83 Å and 4 Nb at 2.96 to 2.97 Å", "Br1 and Br4": "2 Nb at 2.60 to 2.61 Å (69° apart) and 2 Rb at 3.66 to 4.01 Å", "Br2": "2 Nb at 2.64 Å (68° apart) and 4 Rb (2 at 3.98 and 2 at 3.99 Å)", "Br3": "1 Nb at 2.79 Å and 2 Rb at 3.30 Å", "Br5": "1 Nb at 2.83 Å and 3 Rb (1 at 3.33, 1 at 3.34 and 1 at 3.37 Å)", "Br6": "2 Nb at 2.61 Å (69° apart) and 1 Rb at 3.58 Å"}, "lowest_mixture_of_other_formulas": [{"formula": "Nb3Br8", "space_group": "R-3m", "share_of_atoms": 0.688, "formation_energy_eV_per_atom": -1.123, "structure_is_from": "the Materials Project"}, {"formula": "RbBr", "space_group": "Pm-3m", "share_of_atoms": 0.286, "formation_energy_eV_per_atom": -1.985, "structure_is_from": "the Materials Project"}, {"formula": "Nb", "share_of_atoms": 0.027}], "energy_above_that_mixture_meV_per_atom": -14}, "structure": {"cell": {"a": 11.331, "b": 16.462, "c": 10.247, "beta": 118.57}, "sites": [["Rb", "8j", 0.0946, 0.1526, 0.3284], ["Nb", "4i", 0.4022, 0, 0.1303], ["Nb", "8j", 0.1315, 0.4102, 0.1369], ["Br", "4g", 0, 0.2796, 0], ["Br", "4i", 0.1734, 0, 0.6627], ["Br", "4i", 0.2694, 0, 0.2995], ["Br", "8j", 0.0419, 0.3898, 0.3256], ["Br", "8j", 0.1913, 0.212, 0.6801], ["Br", "8j", 0.2209, 0.1113, 0.9928]], "relaxed_in": "r²SCAN+rVV10", "before_relaxation": {"source": "a calculated one from the Materials Project", "space_group": "C2/m", "cell": {"a": 11.04, "b": 17.773, "c": 10.339, "beta": 116.14}, "sites": [["Rb", "8j", 0.1057, 0.1594, 0.3242], ["Nb", "4i", 0.3897, 0, 0.123], ["Nb", "8j", 0.1282, 0.4164, 0.1352], ["Br", "4g", 0, 0.2945, 0], ["Br", "4i", 0.1836, 0, 0.669], ["Br", "4i", 0.2419, 0, 0.2855], ["Br", "8j", 0.0225, 0.3974, 0.3147], ["Br", "8j", 0.1968, 0.1973, 0.6804], ["Br", "8j", 0.2084, 0.1035, 0.9854]]}}, "notes_on_the_results": {"notes": ["Through its 5 Br, each Nb shares corners with 4 Nb (Nb–Br–Nb 68 to 69°). That count leaves out Rb.", "The RbBr in the mixture lies 3 meV per atom below its usual form, which is in space group Fm-3m (COD 9009737).", "No lower state came from starting with parallel or opposed spins.", "The band gap is indirect, from the zone-boundary point k = (0, 0, 0.5) to Γ. The least direct gap lies at Γ. Here k is in the reciprocal axes of the conventional cell."], "on_the_method": {"known_error": "On compounds with a large volume per atom in our tests, it missed measured formation enthalpies by 0.06 eV per atom and volumes by 1.7% on average. Its competing phases and elements may have used any of our builds. Put on one zero, their energies agreed within 0.13 meV per atom in nine of ten, but about one magnetic run in fifty ended in another state."}}, "run_times": {"relaxation_and_ground_state": ["The learned potential PET-MAD, first guess at the structure, which DFT may not use (28 atoms): 16 s on 4 vCPUs (Intel Xeon).", "r²SCAN+rVV10 single point, 3 runs (28 atoms): from 7 s (45 k-points) to 31 s (18 k-points, spin-polarised) on 16 vCPUs, summing to 56 s.", "r²SCAN+rVV10 single point (28 atoms, 8 k-points, light settings): 16 s on 4 vCPUs (Intel Xeon).", "r²SCAN+rVV10 relaxation, 2 runs (28 atoms, 18 k-points): 6 s (2 steps) and 10 s (6 steps) on 16 vCPUs (AMD EPYC).", "r²SCAN+rVV10 single point with band energies, 3 runs (28 atoms, 18 k-points): from 26 s (bands at 11 k-points) to 41 s (bands at 55 k-points) on 16 vCPUs (Intel Xeon), summing to 95 s.", "Together these used 47 vCPU-minutes."]}}